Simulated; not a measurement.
{"formula": "ScSbO3", "space_group": "R3m", "property": "effective masses", "method": {"name": "r²SCAN without spin–orbit coupling or phonons, as the bare bands' conductivity masses, averaged over each edge's carriers at 300 K", "program": "The DFT code and BoltzTraP2 26.3.1", "known_error": "In our tests against HSE06 with spin–orbit coupling, r²SCAN's mean masses were 8% off for the electrons of 12 semiconductors and 13% off for the holes of nine, which were mostly too light."}, "notes": ["A carrier's mass is the harmonic mean over directions.", "The distance to the next band is the least at one k-point, among the states within 0.1 eV of the edge.", "Coordinates of k are in the reciprocal axes of the conventional cell.", "The remaining notes are on the crystal's structure and ground state.", "The gap in r²SCAN is typically 20 to 30% too narrow, by our tests."], "structure": {"cell": {"a": 5.857, "c": 7.466}, "sites": [["Sc", "3a", 0, 0, 0], ["Sb", "3a", 0, 0, 0.3939], ["O", "9b", 0.182, 0.818, 0.8879]], "relaxed_in": "r²SCAN", "starting_structure": "a calculated one from the Alexandria database"}, "values": {"electron_mass_mₑ": 0.63, "electron_masses_by_direction_mₑ": {"in the ab plane": 0.59, "along c": 0.73}, "electron_density_of_states_mass_mₑ": 1.3, "effective_density_of_conduction_states_at_300_K_per_cm3": 3.7e+19, "conduction_bottom_at": "zone-boundary point k = (0.5, 0, 0.5)", "distance_to_the_next_conduction_band_eV": 1.23, "hole_mass_mₑ": 2.3, "hole_masses_by_direction_mₑ": {"in the ab plane": 1.6, "along c": 12}, "hole_density_of_states_mass_mₑ": 11, "effective_density_of_valence_states_at_300_K_per_cm3": 9.5e+20, "valence_top_at": "near k = (0.35, 0.26, 0.48)", "distance_to_the_next_valence_band_eV": 0.55}, "ground_state": {"method": "r²SCAN", "program": "dft", "energy_above_hull_meV_per_atom": 67, "magnetic_order": "none"}, "run_times": {"this_property": ["r²SCAN single point with band energies, 6 runs (5 atoms, 112 k-points): from 5 s (bands at 1 k-point) to 14 s (bands at 320 k-points) on 4 vCPUs (AMD EPYC), summing to 62 s.", "BoltzTraP2, band interpolation and Boltzmann transport (5 atoms, 3 bands, 590 irreducible k-points): 10 s on 4 vCPUs (AMD EPYC).", "Together these used 4.8 vCPU-minutes."]}}